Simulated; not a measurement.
{"formula": "LaAlV2O8", "space_group": "P-3m1", "property": "band gap under pressure", "method": {"name": "r²SCAN, from cells of slightly less and more volume with the shape and atoms relaxed, at 0 K", "program": "dft", "known_error": "In our tests of r²SCAN on nine mostly stiff crystals without moments, the gap's dE/d ln V was on average 1.0 eV from the measured one and its dE/dP 7 meV per GPa, though a soft crystal's error per GPa can be many times that."}, "notes": ["The remaining notes are on the crystal's structure and ground state.", "In our tests on thirteen oxides of pentavalent V, the gap in r²SCAN was from 13% narrower than the measured one to 30% wider, and more often wider."], "values": {"gap_slope_with_pressure_meV_per_GPa": 14.6, "gap_slope_with_log_volume_eV": -1.71, "least_direct_gap_slope_with_log_volume_eV": -1.7, "hydrostatic_bulk_modulus_GPa": 117}, "structure": {"cell": {"a": 5.386, "c": 6.493}, "sites": [["La", "1a", 0, 0, 0], ["Al", "1b", 0, 0, 0.5], ["V", "2d", "1/3", "2/3", 0.2443], ["O", "2d", "1/3", "2/3", 0.9888], ["O", "6i", 0.1566, 0.8434, 0.3179]], "relaxed_in": "r²SCAN", "starting_structure": "a calculated one from the Alexandria database"}, "ground_state": {"method": "r²SCAN", "program": "dft", "energy_above_hull_meV_per_atom": 39, "band_gap_eV": 3.61, "magnetic_order": "none"}, "notes_on_the_results": {"notes": ["With 2% less and more volume (steps of 0.02 in ln V), and the shape and atoms relaxed, the pressure changes by +2.43 and −2.25 GPa, which is a bulk modulus of 117 GPa. Each 1% of volume changes a by 0.30% and c by 0.40%.", "The r²SCAN gap changes by +34 meV when squeezed and by −35 meV when stretched, so dE/d ln V is −1.71 eV and dE/dP is 14.6 meV per GPa.", "The least direct gap changes by +33 meV when squeezed and by −35 meV when stretched, so its dE/d ln V is −1.70 eV and its dE/dP is 14.5 meV per GPa."]}, "run_times": {"this_property": ["r²SCAN relaxation in a fixed cell, 5 runs (12 atoms, 288 k-points): from 7 s (4 steps) to 11 s (5 steps) on 16 vCPUs (AMD EPYC), summing to 46 s.", "r²SCAN single point with band energies, 3 runs (12 atoms, 72 k-points): from 7 s (bands at 26 k-points) to 9 s (bands at 46 k-points) on 4 vCPUs (AMD EPYC), summing to 24 s.", "Together these used 14 vCPU-minutes."]}}